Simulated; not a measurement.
{"formula": "InAs", "space_group": "F-43m", "property": "the gap in a hybrid whose share of exact exchange follows the crystal's screening", "method": {"name": "a dielectric-dependent hybrid, starting from the crystal as relaxed in r²SCAN+rVV10", "program": "dft", "run_in": "DD-r²SCANH", "by_quantity": ["band gap: DD-r²SCANH; without spin–orbit coupling, which may invert its bands"], "in_general": "DD-r²SCANH is r²SCAN with a share 1/ε∞ of exact exchange at every range. Elements beyond Ni bring spin–orbit coupling, except beside some lanthanides. Zero-point motion, narrowing wide gaps by up to 1 eV, is omitted. Allowing for both, over 39 solids (Riemelmoser et al., 2026, Nat. Commun. 17, 8323) its mean error was 0.1 eV for gaps under 4.5 eV and 0.4 above. HSE06 rivals it only below 2 eV. The DFT code gives the permittivity and the levels, and our own scripts find the band edges among them.", "caveats": ["This hybrid has no fitted number, but its authors chose r²SCAN as its base by agreement with measured band gaps, and this crystal may have been among those compared."]}, "notes": ["That share is the inverse of the electronic permittivity, which by perturbation theory in r²SCAN is 13.8."], "values": {"band_gap_by_DD-r²SCANH_in_eV": null, "excess_of_the_least_direct_gap_over_the_band_gap_by_DD-r²SCANH_in_eV": null, "electronic_permittivity_by_r²SCAN": 13.8}, "structure": {"cell": {"a": 6.083}, "sites": [["In", "4a", 0, 0, 0], ["As", "4c", 0.25, 0.25, 0.25]], "relaxed_in": "r²SCAN+rVV10", "starting_structure": "a measured one from the Crystallography Open Database"}, "notes_on_the_results": {"notes": ["The DFT code calculated the crystal as relaxed in r²SCAN+rVV10, with no atom moved, in the dielectric-dependent hybrid DD-r²SCANH, which here is r²SCAN with 7.2% exact exchange at every range.", "Band gap in DD-r²SCANH, without spin–orbit coupling: 0.44 eV, direct, at Γ.", "The gap with the coupling isn't given. The coupling leaves r²SCAN with little or no gap, so this calculation can't rule out that it inverts the bands, which this hybrid would misjudge."]}, "run_times": {"this_calculation": ["r²SCAN DFPT permittivity and Born charges with their ground state (2 atoms, 9×9×9 k-mesh, 12×12×12 non-uniform k-mesh for the field's response in a reduced basis): 43 s on 4 vCPUs (Intel Xeon).", "r²SCAN-based global hybrid single point (2 atoms, 7×7×7 k-mesh): 7 s on 16 vCPUs (Intel Xeon).", "r²SCAN-based global hybrid single point with band energies, 2 runs (2 atoms, 7×7×7 k-mesh): 9 s (bands at 1 k-point) and 45 s (bands at 2 k-points) on 16 vCPUs (Intel Xeon).", "r²SCAN+SOC single point with band energies (2 atoms, 6×6×6 k-mesh, with a search for the band edges over many further k-points): 20 s on 4 vCPUs (Intel Xeon).", "Together these used 20 vCPU-minutes."]}}